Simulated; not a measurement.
{"material": "amorphous Al₀.₉Sc₀.₁O₁.₅ on 4H-SiC", "family": "amorphous insulators on GaN and silicon carbide", "design": {"channel": "4H-SiC", "host": "Al", "guest": "Sc", "share": 0.1, "nitrogen": 0}, "what": "one cell of amorphous Al₀.₉Sc₀.₁O₁.₅", "formula": "Al45Sc5O75", "method": "Quenched from the melt with the learned potential PET-MAD, which also gave the vibrations, and relaxed with its cell in r²SCAN (our DFT code). The gap with vibrations is from one snapshot, so its difference from the gap at rest is noisy. A gap is at Γ. It passes over one filled level for every 20 anions, and up to as many empty ones that are spread over fewer than ten atoms. The number of empty levels that are passed over is 4 in r²SCAN, 0 in HSE06, and in dielectric-dependent PBE0 0 at rest and 0 in the snapshot. So those four gaps may not all end on the same level. With no empty level passed over in each, and the same filled ones, the gaps would be 4.50, 5.68, 7.30 and 7.03 eV. Our DFT code is version 0.2.0, and VASP is version 6.6.1, in our patched build r10. PET-MAD gives forces in two ways, as the gradient of its energy and by a quicker direct prediction, which needn't agree with it. This cell was quenched with the gradient, and the glasses in the method's own check against measurements with the direct forces. The optical permittivity is from r²SCAN in VASP.", "check_against_measurements": {"summary": "Barriers for holes were compared with 18 photoemission values from three groups, mostly of simple oxides on GaN. A change of insulator within one group's values was 0.63 eV off, against 1.03 eV for predicting no change, but among the metal oxides alone it was hardly better than predicting no change. Barriers for electrons failed the same check (1.6 eV off, no better than no change), and oxynitrides, the interface's own dipole and the other properties are unchecked.", "properties": {"barrier for holes": {"bar": "missed, with an error in a change of 0.63 eV, where 0.5 was allowed and predicting no change gives 1.03", "least_change_taken_as_resolved": "0.65 eV"}}, "failed": {"barrier for electrons": "an error in a change of 1.63 eV, against a bar of 0.50 and 1.60 for predicting no change"}}, "known_limit": "Against 12 measured cases on GaN and SiC, ten of this method's conduction edges were within about 0.8 eV, as often high as low. MgO's was about 3 eV too low, and that of an oxide of Al and Ti 1.5 eV too high. So a change in the barrier for electrons between insulators was no better than predicting none.", "caveats": ["By our own rule, a cell is partly crystallised if its cations' strongest Bragg peak is over half a perfect crystal's. Glassy ones have 0.15 to 0.4 of it, and some lie between.", "The hybrid's gaps of these glasses can miss those of real films by about 2 eV either way. Silica's is 9.9 eV against a measured 8.9 (Afanas'ev and Stesmans, 2000), and MgO's barriers on GaN are 2.3 eV for holes and 0.1 for electrons, against a measured 1.2 and 2.8 (Supardan and colleagues, 2019)."], "quench_ps": 14.1, "partly_crystallised": false, "density_g_cm3": 3.237, "optical_permittivity_zz": 2.972, "gap_ev": {"r2scan": null, "hse06": 5.678, "dielectric_dependent_pbe0": 7.296, "dielectric_dependent_pbe0_with_vibrations": 7.026}, "cations": {"Al": {"anions_around": 4.667, "median_bond_angstrom": 1.822}, "Sc": {"anions_around": 6.4, "median_bond_angstrom": 2.133}}, "largest_force_left_ev_angstrom": 0.039, "structure_from_learned_potential": {"lattice_angstrom": [[11.12, 0.0, 0.0], [0.0, 11.12, 0.0], [0.0, 0.0, 11.12]], "sites_fractional": [["Sc", 0.8251, 0.7077, 0.5292], ["O", 0.1316, 0.2946, 0.3568], ["O", 0.2035, 0.2644, 0.5606], ["O", 0.851, 0.0483, 0.7053], ["O", 0.655, 0.7215, 0.4558], ["O", 0.4247, 0.7254, 0.5932], ["O", 0.7076, 0.2736, 0.6517], ["Al", 0.5686, 0.7929, 0.5739], ["O", 0.5589, 0.4524, 0.6015], ["O", 0.7015, 0.9354, 0.1384], ["O", 0.4091, 0.1359, 0.8715], ["O", 0.8912, 0.2383, 0.4312], ["O", 0.6646, 0.7246, 0.9681], ["O", 0.3728, 0.7471, 0.9247], ["Al", 0.0443, 0.229, 0.5161], ["O", 0.1852, 0.5573, 0.3961], ["Al", 0.0755, 0.5446, 0.9051], ["Al", 0.0211, 0.3191, 0.7987], ["Sc", 0.6716, 0.2564, 0.0383], ["Al", 0.0097, 0.8969, 0.5215], ["O", 0.8225, 0.724, 0.7239], ["Al", 0.0666, 0.6649, 0.3828], ["Al", 0.3646, 0.8299, 0.4804], ["Al", 0.785, 0.046, 0.8515], ["Al", 0.1514, 0.2537, 0.2089], ["Sc", 0.5044, 0.0849, 0.4552], ["Al", 0.5012, 0.7509, 0.0205], ["O", 0.2444, 0.9116, 0.5448], ["O", 0.6894, 0.0899, 0.5006], ["Al", 0.9917, 0.3735, 0.078], ["Al", 0.4845, 0.9943, 0.8535], ["Al", 0.8646, 0.5715, 0.7506], ["O", 0.2029, 0.584, 0.9879], ["O", 0.0132, 0.2125, 0.6853], ["Al", 0.41, 0.4616, 0.6368], ["Sc", 0.5455, 0.2166, 0.7403], ["Al", 0.0234, 0.0574, 0.7302], ["O", 0.062, 0.0574, 0.5035], ["O", 0.101, 0.8103, 0.9234], ["O", 0.0704, 0.868, 0.3628], ["Al", 0.2449, 0.9229, 0.7049], ["O", 0.1377, 0.4013, 0.1376], ["Al", 0.2919, 0.1936, 0.6673], ["O", 0.434, 0.1416, 0.6137], ["Al", 0.5945, 0.4349, 0.4492], ["O", 0.3585, 0.7225, 0.3635], ["Al", 0.5431, 0.9874, 0.1227], ["O", 0.3395, 0.5149, 0.2079], ["O", 0.3645, 0.3306, 0.7329], ["O", 0.0361, 0.7286, 0.5415], ["Al", 0.3547, 0.5615, 0.3671], ["Al", 0.3052, 0.4315, 0.8505], ["O", 0.881, 0.4058, 0.1955], ["Al", 0.709, 0.7986, 0.8044], ["Al", 0.9679, 0.8793, 0.9715], ["O", 0.0667, 0.6367, 0.2202], ["O", 0.8029, 0.1432, 0.9804], ["O", 0.736, 0.2033, 0.2163], ["O", 0.3718, 0.3678, 0.9833], ["Al", 0.8773, 0.2616, 0.2706], ["O", 0.2681, 0.1826, 0.1154], ["O", 0.5095, 0.7641, 0.1867], ["Al", 0.751, 0.7933, 0.0864], ["Al", 0.1834, 0.4031, 0.4651], ["O", 0.5027, 0.9089, 0.4863], ["O", 0.0299, 0.4041, 0.5241], ["O", 0.9622, 0.5152, 0.009], ["O", 0.5631, 0.7094, 0.7772], ["Al", 0.604, 0.6812, 0.3037], ["Al", 0.8938, 0.467, 0.4754], ["O", 0.5312, 0.9105, 0.9793], ["O", 0.665, 0.88, 0.666], ["O", 0.5088, 0.5719, 0.0097], ["O", 0.0071, 0.2699, 0.9506], ["O", 0.996, 0.9841, 0.0936], ["Al", 0.2279, 0.7458, 0.9865], ["O", 0.8367, 0.5419, 0.5994], ["O", 0.3195, 0.9416, 0.3455], ["Al", 0.0156, 0.9796, 0.2488], ["O", 0.7513, 0.4082, 0.4333], ["Al", 0.7391, 0.0416, 0.2526], ["O", 0.881, 0.0292, 0.3032], ["O", 0.3722, 0.5524, 0.7659], ["Al", 0.0774, 0.7432, 0.7037], ["O", 0.7315, 0.6827, 0.2081], ["O", 0.2558, 0.7449, 0.141], ["O", 0.6255, 0.0663, 0.8123], ["Al", 0.7619, 0.9856, 0.5929], ["O", 0.6348, 0.3175, 0.874], ["Al", 0.7349, 0.247, 0.4934], ["O", 0.3853, 0.9605, 0.1425], ["O", 0.5504, 0.3562, 0.1598], ["Al", 0.5446, 0.2239, 0.2571], ["O", 0.3993, 0.1728, 0.3142], ["O", 0.0512, 0.9022, 0.6842], ["Al", 0.445, 0.4582, 0.1009], ["O", 0.8546, 0.8878, 0.5116], ["O", 0.5829, 0.2735, 0.4109], ["O", 0.1464, 0.4172, 0.8302], ["O", 0.9941, 0.2145, 0.1616], ["O", 0.9021, 0.7617, 0.0687], ["O", 0.3424, 0.4544, 0.4936], ["O", 0.9133, 0.6031, 0.3854], ["O", 0.2306, 0.7594, 0.7298], ["Al", 0.3912, 0.7268, 0.7581], ["Al", 0.7393, 0.3767, 0.7666], ["O", 0.1523, 0.0704, 0.2752], ["Al", 0.3577, 0.8208, 0.2316], ["Al", 0.1821, 0.9887, 0.416], ["O", 0.9876, 0.0344, 0.8848], ["Al", 0.9642, 0.1269, 0.0154], ["O", 0.803, 0.8946, 0.9007], ["O", 0.5821, 0.0524, 0.2796], ["O", 0.5255, 0.1498, 0.08], ["Al", 0.6025, 0.5965, 0.8845], ["O", 0.5273, 0.5455, 0.3527], ["O", 0.2003, 0.075, 0.7313], ["Sc", 0.8992, 0.6002, 0.175], ["Al", 0.3842, 0.2071, 0.0092], ["Al", 0.1917, 0.5595, 0.1539], ["O", 0.0175, 0.6193, 0.7809], ["O", 0.8947, 0.4083, 0.7823], ["Al", 0.3121, 0.0701, 0.23], ["O", 0.3979, 0.9075, 0.7552], ["O", 0.7209, 0.5264, 0.8188]]}, "structure_after_r2scan": {"lattice_angstrom": [[11.387, 0.034, 0.004], [0.034, 10.998, 0.014], [0.004, 0.014, 10.81]], "sites_fractional": [["Sc", 0.818, 0.6948, 0.5198], ["O", 0.1289, 0.2884, 0.3586], ["O", 0.2095, 0.263, 0.562], ["O", 0.8524, 0.0511, 0.699], ["O", 0.6477, 0.7172, 0.4656], ["O", 0.4192, 0.7234, 0.5992], ["O", 0.7097, 0.2686, 0.6504], ["Al", 0.5647, 0.7897, 0.5928], ["O", 0.5402, 0.43, 0.6186], ["O", 0.7029, 0.9341, 0.1625], ["O", 0.4123, 0.14, 0.8703], ["O", 0.8936, 0.2664, 0.4277], ["O", 0.6673, 0.7287, 0.9666], ["O", 0.3723, 0.7548, 0.9344], ["Al", 0.0532, 0.2329, 0.5145], ["O", 0.1864, 0.542, 0.3627], ["Al", 0.0758, 0.5821, 0.9099], ["Al", 0.0292, 0.3302, 0.7902], ["Sc", 0.6982, 0.278, 0.0558], ["Al", 0.0045, 0.8934, 0.507], ["O", 0.8148, 0.7188, 0.7155], ["Al", 0.0589, 0.6369, 0.3745], ["Al", 0.3668, 0.8325, 0.4866], ["Al", 0.7766, 0.053, 0.8453], ["Al", 0.1521, 0.2458, 0.2058], ["Sc", 0.4867, 0.0871, 0.4541], ["Al", 0.5053, 0.7552, 0.0212], ["O", 0.2436, 0.9113, 0.547], ["O", 0.7127, 0.0824, 0.4695], ["Al", 0.9936, 0.3668, 0.0621], ["Al", 0.4913, 0.0011, 0.8504], ["Al", 0.8666, 0.5676, 0.747], ["O", 0.2155, 0.5744, 0.9943], ["O", 0.017, 0.2147, 0.6811], ["Al", 0.3955, 0.4637, 0.6504], ["Sc", 0.5411, 0.236, 0.7413], ["Al", 0.0237, 0.0548, 0.7192], ["O", 0.0602, 0.0613, 0.5034], ["O", 0.0873, 0.7622, 0.9415], ["O", 0.0695, 0.8846, 0.3551], ["Al", 0.2531, 0.9273, 0.7088], ["O", 0.13, 0.3958, 0.1392], ["Al", 0.2919, 0.1974, 0.6798], ["O", 0.4314, 0.1492, 0.6198], ["Al", 0.5842, 0.4285, 0.4614], ["O", 0.3565, 0.7251, 0.3681], ["Al", 0.5498, 0.9947, 0.1273], ["O", 0.3449, 0.5155, 0.2062], ["O", 0.3488, 0.3379, 0.7481], ["O", 0.0417, 0.7192, 0.5209], ["Al", 0.3562, 0.5636, 0.3674], ["Al", 0.2905, 0.4496, 0.8727], ["O", 0.8567, 0.3714, 0.152], ["Al", 0.7148, 0.8027, 0.8049], ["Al", 0.9652, 0.8688, 0.9691], ["O", 0.0589, 0.6344, 0.2085], ["O", 0.814, 0.1479, 0.974], ["O", 0.7231, 0.1993, 0.2342], ["O", 0.3774, 0.3738, 0.9901], ["Al", 0.8784, 0.232, 0.2596], ["O", 0.2724, 0.1844, 0.1086], ["O", 0.5085, 0.7604, 0.1914], ["Al", 0.7451, 0.7935, 0.0978], ["Al", 0.1867, 0.3998, 0.4642], ["O", 0.5013, 0.9101, 0.4994], ["O", 0.0392, 0.4124, 0.5267], ["O", 0.9667, 0.5183, 0.0043], ["O", 0.5657, 0.7142, 0.769], ["Al", 0.5994, 0.6756, 0.3102], ["Al", 0.8913, 0.4418, 0.4697], ["O", 0.5417, 0.9157, 0.9794], ["O", 0.6695, 0.8872, 0.6662], ["O", 0.5142, 0.5781, 0.0063], ["O", 0.021, 0.2618, 0.9383], ["O", 0.9961, 0.9752, 0.0903], ["Al", 0.2319, 0.7398, 0.9995], ["O", 0.8415, 0.5319, 0.593], ["O", 0.3255, 0.9525, 0.3508], ["Al", 0.0183, 0.9957, 0.245], ["O", 0.7353, 0.4111, 0.4363], ["Al", 0.7304, 0.0404, 0.2934], ["O", 0.8859, 0.0614, 0.2946], ["O", 0.3658, 0.5613, 0.7775], ["Al", 0.0822, 0.7397, 0.684], ["O", 0.7258, 0.6749, 0.2147], ["O", 0.2496, 0.7578, 0.1542], ["O", 0.6243, 0.0761, 0.806], ["Al", 0.7682, 0.982, 0.5846], ["O", 0.642, 0.3186, 0.8833], ["Al", 0.7314, 0.249, 0.4861], ["O", 0.3937, 0.9627, 0.1409], ["O", 0.5606, 0.3671, 0.166], ["Al", 0.5466, 0.2252, 0.2552], ["O", 0.3977, 0.1831, 0.3113], ["O", 0.0397, 0.8946, 0.6705], ["Al", 0.4538, 0.4637, 0.1019], ["O", 0.8529, 0.8795, 0.495], ["O", 0.5753, 0.2664, 0.4208], ["O", 0.1401, 0.4369, 0.8305], ["O", 0.0032, 0.2045, 0.1538], ["O", 0.8899, 0.7577, 0.0694], ["O", 0.3293, 0.4691, 0.5041], ["O", 0.9108, 0.5787, 0.3723], ["O", 0.2257, 0.7671, 0.7395], ["Al", 0.386, 0.7291, 0.7648], ["Al", 0.7456, 0.3698, 0.7708], ["O", 0.1597, 0.0749, 0.2691], ["Al", 0.3614, 0.8257, 0.234], ["Al", 0.1825, 0.9917, 0.4159], ["O", 0.0039, 0.0165, 0.8778], ["Al", 0.9723, 0.1187, 0.0019], ["O", 0.8049, 0.9007, 0.8977], ["O", 0.5716, 0.0503, 0.2876], ["O", 0.5321, 0.1589, 0.0853], ["Al", 0.608, 0.5991, 0.8793], ["O", 0.5199, 0.5432, 0.3648], ["O", 0.1998, 0.0741, 0.7343], ["Sc", 0.8941, 0.5951, 0.1647], ["Al", 0.3941, 0.2133, 0.0111], ["Al", 0.1894, 0.5447, 0.1716], ["O", 0.0141, 0.6229, 0.7656], ["O", 0.8949, 0.4047, 0.784], ["Al", 0.3172, 0.0743, 0.226], ["O", 0.4015, 0.9089, 0.7575], ["O", 0.7236, 0.5244, 0.816]]}, "notes_on_the_results": {"why_null": "Values of r2scan that aren't known to be sound are left out."}, "run_times": ["r²SCAN and HSE06 on the channel's crystal in our DFT code (8 atoms): 8 s on 16 vCPUs (Intel Xeon).", "melt and quench of the insulator on the channel with PET-MAD, 10 runs (295 atoms): 708 to 4,097 s each on 16 vCPUs (AMD EPYC, Intel Xeon).", "r²SCAN relaxation of the stack in our DFT code, 10 runs (391 atoms): 145 to 469 s each on 16 vCPUs (AMD EPYC, Intel Xeon).", "melt, quench and vibrations of the glass with PET-MAD, on its energy's gradient, 6 runs (125 atoms): 2,994 to 4,761 s each on 4 vCPUs (AMD EPYC, Intel Xeon).", "r²SCAN relaxation of the glass in our DFT code, 6 runs (125 atoms): 98 to 219 s each on 16 vCPUs (AMD EPYC).", "levels of the glass in our DFT code, once with HSE06 and twice with dielectric-dependent PBE0, 6 runs (125 atoms): 138 to 210 s each on 16 vCPUs (AMD EPYC)."]}